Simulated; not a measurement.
{"formula": "Ba3NbAs3O", "space_group": "Pnma", "property": "lattice thermal conductivity", "of": {"temperature_K": 300}, "method": {"name": "the phonons' Boltzmann equation with three-phonon, four-phonon and isotope scattering, and wave-like tunnelling between branches, on forces from r²SCAN+rVV10", "program": "The DFT code, phono3py 4.13 and FourPhonon 1.3, with our own scripts for the force constants", "known_error": "In our test of r²SCAN near 300 K on 44 crystals that are bonded in three dimensions, it lay typically 13% above single crystals' measured values and 50% above polycrystals', and one in ten was off by a factor of 2."}, "notes": ["The crystal is taken as perfectly ordered, and any mixing of its elements on one kind of site, as in a solid solution, would usually lower the conductivity, and greatly if their masses differ widely.", "The conductivity is a mean over directions, for the perfect lattice as it is at 0 K, whether or not that survives to this temperature.", "The force constants were fitted to the forces in 46 randomly displaced supercells, with Born charges found by perturbation theory with r²SCAN.", "The strongest bonds set the cubic forces' share, which says little of a loosely held atom.", "The carriers' medians are weighted by the heat that each mode carries, and that of the free path needn't be the product of the other two. These medians follow whichever modes still carry the heat, so more scattering can raise them.", "The carriers' speed along a direction is only its part that way, and the figures that name no direction are of the mean.", "Branches are counted from the lowest at each wavevector.", "The phonons' mesh has 225 wavevectors, and a listed mode's share of the heat is that of all its equivalent wavevectors together. The modes nearest Γ also stand for the longer waves that the mesh misses, so their shares, and those of the lowest frequencies, depend on the mesh.", "Tunnelling between branches is in the conductivity, and is left out of the shares of the heat and of the medians.", "An element's sites are numbered in the order in which the structure lists them.", "Wavevectors q are in the reciprocal axes of the conventional cell.", "The remaining notes are on the crystal's structure and ground state.", "The gap in r²SCAN+rVV10 is typically 20 to 30% too narrow, by our tests."], "values": {"conductivity_W_per_m_K": 2.1, "conductivity_by_axis_W_per_m_K": {"a": 2.8, "b": 2.2, "c": 1.4}, "isotopically_pure_conductivity_W_per_m_K": 2.1, "conductivity_in_100_nm_grains_W_per_m_K": 1.5, "conductivity_by_axis_within_one_100_nm_grain_W_per_m_K": {"a": 2.1, "b": 1.6, "c": 0.88}, "frequency_below_which_heat_is_carried_in_100_nm_grains_cm-1": {"50%": 43, "90%": 86}, "percent_of_heat_by_the_lowest_three_branches_in_100_nm_grains": 38, "lattice_thermal_diffusivity_mm2_per_s": 1.7, "isochoric_heat_capacity_MJ_per_m3_K": 1.22, "heat_carriers": {"median_free_path_nm": 23, "median_speed_km_per_s": 1.7, "median_lifetime_ps": 11, "percent_of_heat_capacity_that_carries_half_the_heat": 1.8}, "heat_carriers_along_the_best_direction": {"median_speed_km_per_s": 1.4, "median_lifetime_ps": 11, "percent_of_heat_capacity_that_carries_half_the_heat": 1.3}, "heat_carriers_along_the_worst_direction": {"median_speed_km_per_s": 1.3, "median_lifetime_ps": 15, "percent_of_heat_capacity_that_carries_half_the_heat": 0.3}, "frequency_below_which_heat_is_carried_cm-1": {"50%": 34, "90%": 78}, "percent_of_heat_by_frequency_cm-1": {"0 to 10": 13, "10 to 20": 11, "20 to 30": 19, "30 to 40": 15, "40 to 50": 13, "50 to 60": 8, "60 to 70": 6, "70 to 80": 6, "80 to 90": 3, "90 to 100": 2, "over 100": 4}, "percent_of_heat_by_branch": {"1": 22, "2": 18, "3": 9, "4": 11, "5": 5, "6": 3, "7 to 96": 32}, "modes_that_carry_the_most_heat": [{"branch": 2, "at": "q = (0, 0, 1/5)", "equivalent_wavevectors": 2, "frequency_cm-1": 9, "speed_km_per_s": 1.8, "lifetime_ps": 320, "percent_of_heat": 3.1}, {"branch": 2, "at": "q = (1/9, 0, 0)", "equivalent_wavevectors": 2, "frequency_cm-1": 10, "speed_km_per_s": 1.8, "lifetime_ps": 250, "percent_of_heat": 2.8}, {"branch": 2, "at": "q = (0, 1/5, 0)", "equivalent_wavevectors": 2, "frequency_cm-1": 10, "speed_km_per_s": 1.7, "lifetime_ps": 180, "percent_of_heat": 2.0}, {"branch": 1, "at": "q = (0, 1/5, 1/5)", "equivalent_wavevectors": 4, "frequency_cm-1": 13, "speed_km_per_s": 1.6, "lifetime_ps": 110, "percent_of_heat": 1.9}, {"branch": 1, "at": "q = (1/9, 1/5, 0)", "equivalent_wavevectors": 4, "frequency_cm-1": 13, "speed_km_per_s": 1.8, "lifetime_ps": 90, "percent_of_heat": 1.7}, {"branch": 1, "at": "q = (1/9, 0, 0)", "equivalent_wavevectors": 2, "frequency_cm-1": 8, "speed_km_per_s": 1.5, "lifetime_ps": 220, "percent_of_heat": 1.7}, {"branch": 1, "at": "q = (0, 0, 1/5)", "equivalent_wavevectors": 2, "frequency_cm-1": 7, "speed_km_per_s": 1.3, "lifetime_ps": 320, "percent_of_heat": 1.6}, {"branch": 4, "at": "q = (1/9, 0, 1/5)", "equivalent_wavevectors": 4, "frequency_cm-1": 26, "speed_km_per_s": 3.4, "lifetime_ps": 23, "percent_of_heat": 1.6}], "heat_capacity_weighted_anharmonic_linewidth_percent_of_frequency": 1.3, "cubic_forces_at_classical_thermal_displacements_percent_of_harmonic": 18, "four_phonon_percent_of_heat_carrying_phonons_scattering": 6, "tunnelling_percent_of_conductivity": 7}, "structure": {"cell": {"a": 6.746, "b": 11.124, "c": 13.497}, "sites": [["Ba", "4c", 0.2232, 0.25, 0.1265], ["Ba", "8d", 0.2438, 0.5461, 0.3683], ["Nb", "4c", 0.1607, 0.25, 0.5454], ["As", "4c", 0.2241, 0.25, 0.3659], ["As", "8d", 0.2361, 0.5553, 0.117], ["O", "4c", 0.3838, 0.25, 0.9463]], "relaxed_in": "r²SCAN+rVV10", "starting_structure": "a calculated one from the Materials Project"}, "ground_state": {"method": "r²SCAN+rVV10", "program": "dft", "energy_above_hull_meV_per_atom": 0, "magnetic_order": "none"}, "notes_on_the_results": {"notes": ["The conductivity would be 7% higher without four-phonon scattering, and 1% lower in the relaxation-time approximation.", "Our own correction for the longest sound waves, which phono3py's mesh samples poorly, gives 10% of the conductivity.", "The grains' walls are taken to scatter every phonon. The conductivity in grains includes 0.14 W/(m K) of tunnelling, which was calculated again with the walls' scattering added to the modes' widths. The values by axis within one grain include tunnelling.", "Tunnelling isn't calculated again for the mean values without four-phonon scattering and with one isotope of each element, but is held at 0.14 W/(m K).", "By the fitted force constants, the lowest optical mode at Γ is 17 cm⁻¹, moving the atoms mostly along b, with 51% of its kinetic energy on Ba (40% on Ba2 and 11% on Ba1), 37% on As (29% on As2) and 11% on Nb; and the lowest mode of the waves that double the cell, at q = (0, 0, 1/2), is 15 cm⁻¹, moving the atoms mostly along b, with 53% of its kinetic energy on Ba (38% on Ba2 and 16% on Ba1), 32% on As (23% on As2) and 12% on Nb. Under 40 cm⁻¹ the fit can be off by tens of cm⁻¹, and can hide a weak instability. A mode can be low because its atoms are heavy, so these shares needn't show which atom is held most loosely.", "A separate calculation of its harmonic spectrum, by frozen waves, found no imaginary mode at its own wavevectors."]}, "run_times": {"this_property": ["Drawing of randomly displaced supercells: 2 s on 4 vCPUs (Intel Xeon).", "r²SCAN+rVV10 single point, 50 runs: from 19 s (128 atoms, 1 k-point) to 3.7 min (160 atoms, 2×2×2 k-mesh) on 16 vCPUs (AMD EPYC), summing to 41 min.", "r²SCAN DFPT permittivity and Born charges with their ground state (32 atoms, 24 k-points, further k-points of its own for the field's response): 79 s on 16 vCPUs (AMD EPYC).", "phono3py and FourPhonon, phonon Boltzmann transport with three-phonon scattering and randomly sampled four-phonon processes, after a fit of force constants to given forces (32 atoms, 225 three-phonon q-points): 5.8 min on 16 vCPUs (Intel Xeon).", "Together these used 13 vCPU-hours."]}}